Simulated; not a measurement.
{"formula": "CaPt5", "space_group": "P6/mmm", "property": "plasma frequency and Fermi velocity", "method": {"name": "r²SCAN", "program": "The DFT code and BoltzTraP2 26.3.1", "known_error": "In our tests on 28 metals, its plasma frequencies missed the measured ones by 13% in the median and were mostly too high, most of all in the magnets Fe and FeSn, at 1.7 and 2.6 times the measured."}, "notes": ["BoltzTraP2 interpolated the bands from 363 irreducible k-points. The sums over the Fermi surface are at 300 K, without spin–orbit coupling. The plasma frequency is Drude's, unscreened. All electrons are taken to have one mean free path λ, which isn't calculated. Correlations that make electrons heavier are left out."], "values": {"plasma_frequency_eV": 5.02, "rms_fermi_velocity_1e5_m_per_s": 5.86, "resistivity_times_mean_free_path_1e-16_ohm_m2": 12.3, "lowest_plasma_frequency_eV": 4.72, "highest_plasma_frequency_eV": 5.56, "resistivity_times_mean_free_path_along_best_axis_1e-16_ohm_m2": 9.21, "resistivity_times_mean_free_path_along_worst_axis_1e-16_ohm_m2": 14.7}, "structure": {"cell": {"a": 5.353, "c": 4.386}, "sites": [["Ca", "1a", 0, 0, 0], ["Pt", "2c", "1/3", "2/3", 0], ["Pt", "3g", 0.5, 0, 0.5]], "relaxed_in": "r²SCAN", "starting_structure": "a calculated one from the Materials Project"}, "ground_state": {"method": "r²SCAN", "program": "dft", "energy_above_hull_meV_per_atom": 0, "magnetic_order": "none"}, "notes_on_the_results": {"notes": ["The plasma frequency is 4.72 eV in the ab plane and 5.56 along c, with a root mean square of 5.02.", "The resistivity times λ is 14.7 × 10⁻¹⁶ Ω m² in the ab plane and 9.21 along c, with a harmonic mean of 12.3."]}, "run_times": {"this_property": ["r²SCAN single point with band energies, 4 runs (6 atoms, 576 k-points): from 11 s (bands at 72 k-points) to 23 s (bands at 152 k-points) on 4 vCPUs, summing to 60 s.", "r²SCAN single point with band energies (6 atoms, 576 k-points, bands at 363 k-points): 5 s on 16 vCPUs (AMD EPYC).", "BoltzTraP2, band interpolation and Boltzmann transport, 3 runs (6 atoms, 5 bands): from 9 s (72 irreducible k-points) to 12 s (363 irreducible k-points) on 4 vCPUs (AMD EPYC), summing to 30 s.", "Together these used 7.3 vCPU-minutes."]}}